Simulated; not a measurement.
{"molecule": "PMe2(NHMe)", "what": "How dimethyl(methylamino)phosphine ionises, takes up an electron and breaks into ions, in the gas", "formula": "C3H10NP", "ligands": {"Me": "methyl", "NHMe": "methylamido"}, "about": "Each species is calculated as one molecule in vacuum, in its lowest form found. Molecules are chosen to fill series, and some have never been made.", "series": ["The ions of MMe2(NHMe), in the gas", "The ions of P(NHMe)X2, in the gas", "The ions of PMe2X, in the gas", "The ions of PMe₃₋ₙ(NHMe)ₙ, in the gas", "Ions by the loss of Me from MMe2(NHMe), in the gas", "Ions by the loss of X from P(NHMe)X2, in the gas", "Ions by the loss of Me from PMe2X, in the gas", "Ions by the loss of NHMe from MMe2(NHMe), in the gas", "Ions by the loss of NHMe from P(NHMe)X2, in the gas", "Ions by the loss of X from PMe2X, in the gas"], "method": {"program": "PySCF 2.15.1, with density fitting. Our own code converges most of its orbitals, by direct minimisation, moves the atoms, and does some of its sums in a faster order.", "structures": "Relaxed in ωB97X-D3(BJ) and def2-TZVP (def2-SVP on C and H past 12 atoms), with core potentials beyond Kr, and with diffuse s and p functions for an anion. Differences of its forces gave the harmonic vibrations. Hirshfeld's charges and spins rest on spherical, spin-restricted Hartree–Fock atoms in their ground configurations, with fractional fillings.", "search": "A neutral's shapes, conformers and spins were searched with the learned potential OrbMol-v2, and then with DFT. Each ion was relaxed in its likely spins, first in def2-SVP, from the neutral's structure, from forms that the potential proposed and, with up to 8 atoms, from stretched and bent ones. It's the lowest form that any start reached, even if its bonds changed. Other isomers weren't searched for, and may lie lower.", "energies": "Differences of single points on those structures, with all electrons and scalar relativity (X2C), in x2c-TZVPPall with diffuse s, p and d functions (on H, x2c-TZVPall with a diffuse s). Each electronic state is the lowest found in ωB97X-D3(BJ), and the other methods start from it. Open shells are unrestricted, and so is a singlet where that was found to lower it. The main method is ωB97M-V, whose VV10 term is added after convergence, and B2GP-PLYP is a double hybrid. Each species has the spin that is lowest in ωB97M-V, unless all three other functionals put another lower. PBE0, and r²SCAN more so, tend to spread a hole or an extra electron too widely, which makes such ions too stable. An anion counts only if it holds its electron, in ωB97M-V and at its own structure, since the energy of one that doesn't depends on the basis.", "CCSD(T)": "On BHandHLYP's determinant of the same state, in x2c-QZVPPall with diffuse s to f functions (on H, x2c-TZVPPall with diffuse s and p). The empty orbitals are cut to the natural ones with fillings over about 10⁻⁴, and MP2 adds the rest. The valence is correlated, with the outer core of groups 1 to 12 and the filled d shell of groups 13 and 14. It isn't extrapolated to a complete basis.", "shared_terms": "Every method's value includes the same spin–orbit shift, from two-component X2C with Boettger's screening, in a split-valence basis, with 30% exact and 70% non-collinear Slater exchange, whose spin part is scaled where a transition metal's spin would otherwise change. In tests that scaling itself lowered a state by up to 0.14 eV (2% of an ionisation energy), and which states had it isn't recorded. The shift can also miss much of a degenerate level's lowering, which matters most in small radicals of heavy metals. Adiabatic values and thresholds are for 0 K, with the same unscaled zero-point energies. Vertical ones have none. An affinity is positive where the anion lies below the neutral.", "neutrals_whose_search_was_refined_in_PBE0-D3(BJ)_in_dft": ["PMe2(NHMe)", "CH3", "PMe2", "NHMe"]}, "checks_against_measurements": ["On 58 measured vertical ionisation energies of main-group molecules (all closed-shell, and mostly halides, hydrides and organics), ωB97M-V is off by a mean of 0.14 eV (1.3%), which passes the limit of 3% that was set beforehand, as do its trends. It had no case like this one, so this counts as unchecked.", "On 34 measured adiabatic ionisation energies of main-group molecules (mostly small hydrides, halides and alkyls, and none of Ga, In, Sn or Zn), ωB97M-V is off by a mean of 0.16 eV (1.6%), which passes the limit of 3% that was set beforehand, as do its trends. It had no case like this one, so this counts as unchecked.", "On 16 measured thresholds of dissociative ionisation (of halomethanes, three hydrides and three carbonyls), ωB97M-V is off by a mean of 0.25 eV (2.1%), which passes the limit of 3% that was set beforehand, as do its trends. It had no case like this one, so this counts as unchecked.", "Vertical affinities and the other thresholds have no check of their own."], "check_of_the_search": "120 of these molecules, of up to 25 atoms, were drawn at random and calculated again from other starts, with twice the search. Of 63 main-group ones, 59 kept their ionisation energies and adiabatic affinity within 0.05 eV (about 0.5% of an ionisation energy), and in 1 a value changed by over 0.2 eV or only one search found the ion. Of 57 with a transition metal, 54 kept their ionisation energies and adiabatic affinity within 0.05 eV (about 0.5% of an ionisation energy), and in none a value changed by over 0.2 eV or only one search found the ion.", "check_in_a_second_code": "Psi4 1.11 repeated ωB97M-V's single points for 56 small molecules drawn at random, from its own first guess and with no search for the electronic state. Of 99 adiabatic ionisation energies and affinities, 88 agree within 0.02 eV (about 0.2% of an ionisation energy, or 1% of an affinity), and 9 differ by over 0.1 eV. In 8 of those Psi4's total energies are the higher, as they would be if it stopped in a higher state. The median difference is 0.3 meV. ", "ionisation": {"vertical_ionisation_energy": {"eV": {"ωB97M-V": 8.55, "PBE0-D3(BJ)": 8.36, "r²SCAN-D4": 8.26, "B2GP-PLYP-D3(BJ)": 8.45, "CCSD(T)": 8.6}, "agreement": "They agree on its sign, and span 0.34 eV (4% of ωB97M-V's).", "of_which_eV": {"spin–orbit": 0.0}}, "adiabatic_ionisation_energy": {"eV": {"ωB97M-V": 7.34, "PBE0-D3(BJ)": 7.12, "r²SCAN-D4": 7.04, "B2GP-PLYP-D3(BJ)": 7.22, "CCSD(T)": 7.38}, "agreement": "They agree on its sign, and span 0.34 eV (5% of ωB97M-V's).", "of_which_eV": {"zero-point": 0.01, "spin–orbit": 0.0}}, "the_ion's_relaxation_from_the_neutral's_structure_in_ωB97M-V_eV": -1.22, "the_orbital_that_is_emptied_in_ωB97M-V": {"percent_on": {"P 3p": 64, "P 3s": 14, "C 2p": 10, "H 1s": 8}, "rms_radius_Å": 1.6, "without_that_electron_it_is_a": "doublet"}}, "attachment": {"notes": ["At the neutral's structure, PMe2(NHMe)⁻ isn't bound in these calculations, so no vertical affinity is given.", "No form of PMe2(NHMe)⁻ was found that holds its electron and lies less than 1 eV above PMe2(NHMe), in ωB97X-D3(BJ) and without zero-point energy."]}, "breaking": {"a_threshold_is": "The least energy that an electron has to bring, for two parts at rest in their lowest forms. An ion can appear later than that, since no barrier or rate of breaking is calculated, and attachment happens only at the molecule's resonances, which aren't calculated either. A negative threshold means that the step gives out energy. To break a bond into neutrals or an ion pair, an electron usually has to excite the molecule first, which can take several eV more than the energy given. Only the breaks that are listed were calculated, and another, such as one within a ligand or the loss of H2 or HX, may need less.", "breaks": [{"parts": [{"species": "PMe(NHMe)", "name": "methyl(methylamido)phosphorus", "spins": {"PMe(NHMe)": "doublet", "PMe(NHMe)⁺": "singlet", "PMe(NHMe)⁻": "singlet"}, "in_ωB97M-V_eV": {"adiabatic ionisation energy": 6.34, "adiabatic electron affinity": 0.4}}, {"species": "CH3", "name": "methyl radical", "spins": {"CH3": "doublet", "CH3⁺": "singlet", "CH3⁻": "singlet"}, "in_ωB97M-V_eV": {"adiabatic ionisation energy": 9.74, "adiabatic electron affinity": 0.05}}], "thresholds": [{"bond dissociation energy at 0 K": "PMe2(NHMe) → PMe(NHMe) + CH3", "eV": {"ωB97M-V": 2.97, "PBE0-D3(BJ)": 2.84, "r²SCAN-D4": 2.64, "B2GP-PLYP-D3(BJ)": 2.83, "CCSD(T)": 2.94}, "agreement": "They agree on its sign, and span 0.33 eV (11% of ωB97M-V's).", "of_which_eV": {"zero-point": -0.25, "spin–orbit": 0.0}}, {"dissociative ionisation": "e⁻ + PMe2(NHMe) → PMe(NHMe)⁺ + CH3 + 2 e⁻", "eV": {"ωB97M-V": 9.31, "PBE0-D3(BJ)": 9.35, "r²SCAN-D4": 9.16, "B2GP-PLYP-D3(BJ)": 9.22, "CCSD(T)": 9.33}, "agreement": "They agree on its sign, and span 0.19 eV (2% of ωB97M-V's).", "of_which_eV": {"zero-point": -0.21, "spin–orbit": 0.0}, "dissociation_energy_of_PMe2(NHMe)⁺_into_these_in_ωB97M-V_eV": 1.97}, {"dissociative ionisation": "e⁻ + PMe2(NHMe) → PMe(NHMe) + CH3⁺ + 2 e⁻", "eV": {"ωB97M-V": 12.7, "PBE0-D3(BJ)": 12.83, "r²SCAN-D4": 12.79, "B2GP-PLYP-D3(BJ)": 12.61, "CCSD(T)": 12.74}, "agreement": "They agree on its sign, and span 0.22 eV (2% of ωB97M-V's).", "of_which_eV": {"zero-point": -0.21, "spin–orbit": 0.0}, "dissociation_energy_of_PMe2(NHMe)⁺_into_these_in_ωB97M-V_eV": 5.36}, {"dissociative attachment": "e⁻ + PMe2(NHMe) → PMe(NHMe)⁻ + CH3", "eV": {"ωB97M-V": 2.57, "PBE0-D3(BJ)": 2.55, "r²SCAN-D4": 2.37, "B2GP-PLYP-D3(BJ)": 2.51, "CCSD(T)": 2.49}, "agreement": "They agree on its sign, and span 0.20 eV (8% of ωB97M-V's).", "of_which_eV": {"zero-point": -0.29, "spin–orbit": 0.0}}, {"dissociative attachment": "e⁻ + PMe2(NHMe) → PMe(NHMe) + CH3⁻", "eV": {"ωB97M-V": 2.91, "PBE0-D3(BJ)": 2.91, "r²SCAN-D4": 2.77, "B2GP-PLYP-D3(BJ)": 2.88, "CCSD(T)": 2.88}, "agreement": "They agree on its sign, and span 0.14 eV (5% of ωB97M-V's).", "of_which_eV": {"zero-point": -0.28, "spin–orbit": 0.0}}, {"ion pair": "e⁻ + PMe2(NHMe) → PMe(NHMe)⁺ + CH3⁻ + e⁻", "eV": {"ωB97M-V": 9.25, "PBE0-D3(BJ)": 9.42, "r²SCAN-D4": 9.29, "B2GP-PLYP-D3(BJ)": 9.27, "CCSD(T)": 9.28}, "agreement": "They agree on its sign, and span 0.17 eV (2% of ωB97M-V's).", "of_which_eV": {"zero-point": -0.24, "spin–orbit": 0.0}}]}, {"parts": [{"species": "PMe2", "name": "dimethylphosphorus", "spins": {"PMe2": "doublet", "PMe2⁺": "singlet", "PMe2⁻": "singlet"}, "in_ωB97M-V_eV": {"adiabatic ionisation energy": 7.76, "adiabatic electron affinity": 0.6}}, {"species": "NHMe", "name": "methylaminyl radical", "spins": {"NHMe": "doublet", "NHMe⁺": "singlet", "NHMe⁻": "singlet"}, "in_ωB97M-V_eV": {"adiabatic ionisation energy, to NHMe⁺ (rearranged)": 5.94, "adiabatic electron affinity": 0.39}, "notes": ["NHMe⁺ has 1 stretched or broken C–H bond (2.00 Å) and 1 new N–H contact at a bonding distance (1.02 Å).", "In the search's def2-SVP, the lowest form with the neutral's bonds is a triplet 3.9 eV higher, which may not be a minimum."]}], "thresholds": [{"bond dissociation energy at 0 K": "PMe2(NHMe) → PMe2 + NHMe", "eV": {"ωB97M-V": 3.24, "PBE0-D3(BJ)": 3.06, "r²SCAN-D4": 2.89, "B2GP-PLYP-D3(BJ)": 3.14, "CCSD(T)": 3.22}, "agreement": "They agree on its sign, and span 0.35 eV (11% of ωB97M-V's).", "of_which_eV": {"zero-point": -0.21, "spin–orbit": 0.0}}, {"dissociative ionisation": "e⁻ + PMe2(NHMe) → PMe2⁺ + NHMe + 2 e⁻", "eV": {"ωB97M-V": 11.01, "PBE0-D3(BJ)": 11.03, "r²SCAN-D4": 10.93, "B2GP-PLYP-D3(BJ)": 11.06, "CCSD(T)": 11.16}, "agreement": "They agree on its sign, and span 0.23 eV (2% of ωB97M-V's).", "of_which_eV": {"zero-point": -0.25, "spin–orbit": 0.0}, "dissociation_energy_of_PMe2(NHMe)⁺_into_these_in_ωB97M-V_eV": 3.67}, {"dissociative ionisation": "e⁻ + PMe2(NHMe) → PMe2 + NHMe⁺ (rearranged) + 2 e⁻", "eV": {"ωB97M-V": 9.19, "PBE0-D3(BJ)": 9.15, "r²SCAN-D4": 9.08, "B2GP-PLYP-D3(BJ)": 9.1, "CCSD(T)": 9.17}, "agreement": "They agree on its sign, and span 0.11 eV (1% of ωB97M-V's).", "of_which_eV": {"zero-point": -0.07, "spin–orbit": 0.0}, "dissociation_energy_of_PMe2(NHMe)⁺_into_these_in_ωB97M-V_eV": 1.85}, {"dissociative attachment": "e⁻ + PMe2(NHMe) → PMe2⁻ + NHMe", "eV": {"ωB97M-V": 2.64, "PBE0-D3(BJ)": 2.58, "r²SCAN-D4": 2.43, "B2GP-PLYP-D3(BJ)": 2.63, "CCSD(T)": 2.59}, "agreement": "They agree on its sign, and span 0.21 eV (8% of ωB97M-V's).", "of_which_eV": {"zero-point": -0.24, "spin–orbit": 0.0}}, {"dissociative attachment": "e⁻ + PMe2(NHMe) → PMe2 + NHMe⁻", "eV": {"ωB97M-V": 2.86, "PBE0-D3(BJ)": 2.79, "r²SCAN-D4": 2.63, "B2GP-PLYP-D3(BJ)": 2.78, "CCSD(T)": 2.78}, "agreement": "They agree on its sign, and span 0.23 eV (8% of ωB97M-V's).", "of_which_eV": {"zero-point": -0.26, "spin–orbit": 0.0}}, {"ion pair": "e⁻ + PMe2(NHMe) → PMe2⁻ + NHMe⁺ (rearranged) + e⁻", "eV": {"ωB97M-V": 8.58, "PBE0-D3(BJ)": 8.68, "r²SCAN-D4": 8.62, "B2GP-PLYP-D3(BJ)": 8.59, "CCSD(T)": 8.55}, "agreement": "They agree on its sign, and span 0.13 eV (2% of ωB97M-V's).", "of_which_eV": {"zero-point": -0.1, "spin–orbit": 0.0}}]}], "notes": ["In ωB97M-V the lowest dissociative ionisation here is e⁻ + PMe2(NHMe) → PMe2 + NHMe⁺ (rearranged) + 2 e⁻, at 9.19 eV. It's the lowest in the other methods too.", "Of the thresholds given, the lowest whose ion keeps its own bonds is e⁻ + PMe2(NHMe) → PMe(NHMe)⁺ + CH3 + 2 e⁻, at 9.31 eV.", "In ωB97M-V the lowest dissociative attachment here is e⁻ + PMe2(NHMe) → PMe(NHMe)⁻ + CH3, at 2.57 eV. It's the lowest in the other methods too."]}, "structures": [{"species": "PMe2(NHMe)", "spin": "singlet", "in_ωB97X-D3(BJ)": {"parts": [{"part": "P", "count": 1, "Hirshfeld_charge_e": 0.13}, {"part": "Me", "count": 2, "distances_Å": {"P–C": 1.836}, "Hirshfeld_charge_e": -0.04}, {"part": "NHMe", "count": 1, "distances_Å": {"P–N": 1.702}, "Hirshfeld_charge_e": -0.05}], "angles_degrees": {"C–P–C": [98], "C–P–N": [101, 104]}, "zero_point_energy_eV": 3.571, "atoms_Å": "P 0.000 0.000 0.000; C 0.044 0.455 1.778; H -0.469 -0.321 2.364; H 1.095 0.498 2.105; H -0.422 1.431 1.987; C 0.754 1.535 -0.687; H 0.277 2.456 -0.315; H 0.694 1.518 -1.786; H 1.819 1.559 -0.409; C -2.393 1.406 -0.309; N -1.659 0.153 -0.347; H -3.477 1.210 -0.338; H -2.146 2.093 -1.140; H -2.185 1.933 0.634; H -1.968 -0.481 -1.066"}}, {"species": "PMe2(NHMe)⁺", "spin": "doublet", "⟨S²⟩_in_ωB97M-V": 0.75, "starts_relaxed": {"by the learned potential": 22, "by DFT": 2}, "in_ωB97X-D3(BJ)": {"parts": [{"part": "P", "count": 1, "Hirshfeld_charge_e": 0.43, "Hirshfeld_spin": 0.55}, {"part": "Me", "count": 2, "distances_Å": {"P–C": 1.796}, "Hirshfeld_charge_e": 0.15, "Hirshfeld_spin": 0.08}, {"part": "NHMe", "count": 1, "distances_Å": {"P–N": 1.638}, "Hirshfeld_charge_e": 0.26, "Hirshfeld_spin": 0.28}], "angles_degrees": {"C–P–C": [111], "C–P–N": [108, 110]}, "zero_point_energy_eV": 3.579, "atoms_Å": "P 0.000 0.000 0.000; C 0.439 -0.505 1.667; H -0.095 -1.429 1.932; H 1.520 -0.707 1.695; H 0.190 0.295 2.381; C 0.782 1.557 -0.440; H 0.412 2.362 0.214; H 0.600 1.805 -1.495; H 1.866 1.431 -0.298; C -2.386 0.827 -1.122; N -1.630 0.158 -0.056; H -3.286 1.280 -0.685; H -2.682 0.114 -1.906; H -1.778 1.624 -1.567; H -2.160 -0.514 0.488"}}], "run_times": ["ωB97X-D3(BJ) relaxations of a neutral species, with its vibrations, and its single points in four functionals and with spin–orbit coupling, and its ions at that structure, its Hartree–Fock orbitals and its dipole in small fields, in PySCF, 5 runs (4 to 15 atoms): 35 to 639 s each on 4 vCPUs (AMD EPYC, Intel Xeon).", "CCSD(T) in a quadruple-zeta basis, in PySCF, 6 runs (11 to 15 atoms): 73 to 1,005 s each on 8 vCPUs (AMD EPYC).", "search over the ions' shapes, conformers and spins, with the learned potential OrbMol-v2, 5 runs (4 to 15 atoms): 24 to 45 s each on 4 vCPUs (AMD EPYC, Intel Xeon).", "ωB97X-D3(BJ) relaxations of a cation, with its vibrations, and its single points in four functionals and with spin–orbit coupling, in PySCF, 5 runs (4 to 15 atoms): 17 to 507 s each on 4 vCPUs (AMD EPYC).", "ωB97X-D3(BJ) relaxations of an anion, in PySCF (15 atoms): 144 s on 4 vCPUs (AMD EPYC).", "search over shapes, conformers and spins, with the learned potential OrbMol-v2 (11 atoms): 30 s on 4 vCPUs (AMD EPYC).", "ωB97X-D3(BJ) relaxations of an anion, with its vibrations, and its single points in four functionals and with spin–orbit coupling, in PySCF, 4 runs (4 to 11 atoms): 29 to 448 s each on 4 vCPUs (AMD EPYC, Intel Xeon).", "CCSD(T) in a quadruple-zeta basis, in PySCF, 9 runs (4 to 9 atoms): 9 to 168 s each on 4 vCPUs (AMD EPYC)."]}